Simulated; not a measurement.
{"material": "HfO2 with Al on 6.25% of the cation sites and H on 3.12% of the anion sites, stress-free", "wanted": "its permittivity, stiffness and piezoelectric constants", "series": ["HfO2 with 2 Al on cation sites and 2 X on anion sites, in a cell of 32 formula units, stress-free: the element X changes", "Fluorite oxides with 2 Al on cation sites and 2 H on anion sites, in a cell of 32 formula units, stress-free: the host changes", "HfO2 with n Al on cation sites and n H on anion sites, in a cell of 32 formula units, stress-free: the number n changes", "HfO2 with 2 X on cation sites and 2 H on anion sites, in a cell of 32 formula units, stress-free: the element X changes"], "method": "Plane-wave PAW DFT in our DFT code, at 0 K, in a neutral periodic cell of 32 formula units, Hf30Al2O62H2, with a smooth cutoff centred at 570 eV (510 in HSE06). Structures were searched with the learned potential PET-MAD, and relaxed on the forces of r²SCAN+rVV10. The cations are in one fixed quasi-random arrangement. Vacancies and guest anions are on the lowest sites that a search of each stress-free phase found. The search for the tetragonal phase leans against forms in which Hf and Zr lose their eighth bond, so such a form can lie lower. The cell's edges are relaxed and its angles held, but for the monoclinic one. Values in r²SCAN, PBEsol, LDA and HSE06 are each relaxed again in that functional, on its own lattice. Gaps are between the last filled and the first empty level on four k-points that include Γ, after a search for lower electronic states. Optical permittivities and Born charges are by perturbation theory, on k-points that our DFT code refines. The ions' harmonic response, the stiffness and the Berry phases are by finite differences on the k-point (¼, ¼, ¼), and in HSE06 on those four points.", "definitions": "Permittivities are relative and at fixed strain, stiffnesses are at fixed field, and piezoelectric constants are the proper ones. All are those of one domain, with no part from moving walls, hopping defects or a change of phase. Axes 1, 2 and 3 are x, y and z, which lie along or near each cell's a, b and c. In the polar phase a is the long axis, and c points along the polarisation as counted from the fluorite structure. The tetragonal phase has a cell like the fluorite's, and its fourfold axis is that of its largest shift, which is usually a. d33f is along c, with the plane across it clamped. A mean is a third of the trace. The effective polar frequency is that at which one vibration with all the Born charges' strength would give the ions' part of the permittivity. The shifts are means along axis 3, for a field or a strain along it, and linearity is tested only there. Coordinations are Hoppe's effective ones.", "known_errors": ["Mean errors of r²SCAN+rVV10 against measurements at room temperature, with marks that were set beforehand: monoclinic and polar fluorites' static permittivity, 17% on 4 values (mark 25%); bulk yttria-stabilised zirconia's static permittivity, 21% on 4 values (mark 20%) and 44% on 1 change with doping, which misses; doped tetragonal and cubic films' static permittivity, 41% on 6 values (mark 25%), which misses; yttria-stabilised zirconia's optical permittivity, 9% on 1 value (mark 10%).", "For HfO2 and its alloys alone, the sizes were off by these amounts: static permittivity −31 to +145% (8 values).", "For ZrO2 and its alloys alone, the sizes were off by these amounts: static permittivity −11 to +27% (6 values); optical permittivity +9% (1 value).", "Laboratories differ by up to about half on these permittivities. Stiffnesses, piezoelectric constants, strained films and uncompensated vacancies weren't checked against measurements.", "Against denser k-meshes, in one or two doped cells, the semilocal permittivities, stiffnesses and e33 moved by 0.2% at most, and the shears' e by under 2%, but the one k-point splits tetragonal HfO2's two equal principal values by up to 6%.", "In 16 polar cells VASP, along our DFT code's patterns of shifts, differed on average by 2.9% in the ions' part of ε33, 3.7% in e33 and 0.6% in C33.", "In 3 doped hafnias, the standard deviation between two or three quasi-random arrangements was 0 to 2% in the monoclinic phase's mean static permittivity, 1 to 5% in the polar one's, 18 to 39% in the tetragonal one's and 7 to 43% in e33.", "In 5 doped zirconias, the standard deviation between two or three quasi-random arrangements was 0 to 1% in the monoclinic phase's mean static permittivity, 1 to 10% in the polar one's, 2 to 7% in the tetragonal one's and 3 to 32% in e33."], "doubts": ["Some of these results are doubtful; see the notes after them."], "phases": {"polar orthorhombic (Pca2₁)": {"mean_static_permittivity": {"r²SCAN+rVV10": 21.1, "r²SCAN": 21.7, "PBEsol": 22.5, "LDA": 21.4, "HSE06": 21.0}, "static_permittivity_11_22_33": {"r²SCAN+rVV10": [18.3, 22.9, 22.3], "r²SCAN": [18.7, 23.7, 22.8], "PBEsol": [19.4, 24.6, 23.3], "LDA": [18.5, 23.5, 22.2], "HSE06": [18.1, 22.7, 22.2]}, "mean_optical_permittivity": {"r²SCAN+rVV10": 4.69, "r²SCAN": 4.66, "PBEsol": 5.09, "LDA": 5.12, "HSE06": 4.38}, "e33_C_per_m2": {"r²SCAN+rVV10": -1.69, "r²SCAN": -1.56, "PBEsol": -1.65, "LDA": -1.8, "HSE06": -1.58}, "e31_C_per_m2": {"r²SCAN+rVV10": -1.78, "r²SCAN": -1.94, "PBEsol": -1.76, "LDA": -1.59, "HSE06": -1.95}, "e32_C_per_m2": {"r²SCAN+rVV10": -1.54, "r²SCAN": -1.47, "PBEsol": -1.53, "LDA": -1.57, "HSE06": -1.42}, "e15_C_per_m2": {"r²SCAN+rVV10": -0.31, "r²SCAN": -0.36, "PBEsol": -0.31, "LDA": -0.26, "HSE06": -0.37}, "e24_C_per_m2": {"r²SCAN+rVV10": 0.62, "r²SCAN": 0.61, "PBEsol": 0.66, "LDA": 0.71, "HSE06": 0.53}, "d33_pm_per_V": {"r²SCAN+rVV10": -2.9, "r²SCAN": -2.4, "PBEsol": -2.9, "LDA": -3.4, "HSE06": -2.5}, "d31_pm_per_V": {"r²SCAN+rVV10": -3.3, "r²SCAN": -4.2, "PBEsol": -3.3, "LDA": -2.2, "HSE06": -4.5}, "d32_pm_per_V": {"r²SCAN+rVV10": -1.7, "r²SCAN": -1.5, "PBEsol": -1.9, "LDA": -2.0, "HSE06": -1.2}, "d15_pm_per_V": {"r²SCAN+rVV10": -3.8, "r²SCAN": -4.7, "PBEsol": -4.1, "LDA": -3.0, "HSE06": -5.0}, "d24_pm_per_V": {"r²SCAN+rVV10": 6.4, "r²SCAN": 6.4, "PBEsol": 7.3, "LDA": 7.4, "HSE06": 5.4}, "d33f_pm_per_V": {"r²SCAN+rVV10": -4.39, "r²SCAN": -4.04, "PBEsol": -4.52, "LDA": -4.79, "HSE06": -4.04}, "C11_C22_C33_GPa": {"r²SCAN+rVV10": [371, 397, 385], "r²SCAN": [351, 396, 386], "PBEsol": [355, 377, 366], "LDA": [390, 394, 378], "HSE06": [344, 401, 390]}, "C23_C13_C12_GPa": {"r²SCAN+rVV10": [130, 110, 143], "r²SCAN": [129, 102, 135], "PBEsol": [126, 109, 139], "LDA": [133, 124, 155], "HSE06": [129, 97, 132]}, "C44_C55_C66_GPa": {"r²SCAN+rVV10": [97, 83, 128], "r²SCAN": [95, 76, 121], "PBEsol": [90, 77, 120], "LDA": [95, 87, 132], "HSE06": [97, 74, 120]}, "Hill_bulk_and_shear_moduli_GPa": {"r²SCAN+rVV10": [213, 111], "r²SCAN": [206, 107], "PBEsol": [204, 103], "LDA": [220, 111], "HSE06": [205, 107]}, "gap_eV": {"r²SCAN+rVV10": 4.69, "r²SCAN": 4.69, "PBEsol": 4.13, "LDA": 4.13, "HSE06": 5.83}, "lattice_constants_A": {"r²SCAN+rVV10": [5.231, 4.99, 5.006], "r²SCAN": [5.249, 5.002, 5.022], "PBEsol": [5.228, 4.991, 5.005], "LDA": [5.179, 4.95, 4.96], "HSE06": [5.247, 5.005, 5.025]}, "what_explains_them_in_r²SCAN+rVV10": {"volume_per_cation_site_A3": 32.67, "density_g_per_cm3": 10.171, "by_element": {"Al": {"coordination": 5.8, "bond_A": 1.941, "bader_charge_e": 2.6, "mean_born_charge_e": 3.41, "shift_against_O_pm_per_MV_per_cm": 0.47, "shift_against_O_pm_per_percent_of_strain": -0.41}, "Hf": {"coordination": 6.7, "bond_A": 2.12, "bader_charge_e": 2.72, "mean_born_charge_e": 5.15, "shift_against_O_pm_per_MV_per_cm": 0.73, "shift_against_O_pm_per_percent_of_strain": -1.18}, "O": {"coordination": 3.3, "bond_A": 2.108, "bader_charge_e": -1.38, "mean_born_charge_e": -2.57}, "H": {"coordination": 2.9, "bond_A": 2.03, "bader_charge_e": -0.61, "mean_born_charge_e": -0.87, "shift_against_O_pm_per_MV_per_cm": 0.08, "shift_against_O_pm_per_percent_of_strain": -0.27}}, "largest_shear_stress_that_the_held_shape_leaves_GPa": 1.2, "anions'_mean_polar_shift_A": 0.26, "vacancies'_and_guest_anions'_sites": [{"what": "H", "bonded_sites": ["Al", "Hf", "Hf", "Hf"], "nearest_dopant_A": 2.2}, {"what": "H", "bonded_sites": ["Al", "Hf", "Hf", "Hf"], "nearest_dopant_A": 2.2}], "effective_polar_frequency_per_cm": 315, "ions'_part_of_the_permittivity_33": {"linear": 17.6, "between fields of ±1 MV/cm": 17.7}, "with_the_ions_clamped": {"e33_C_per_m2": 0.57, "C33_GPa": 446}, "ions'_part_of_e33_C_per_m2": {"linear": -2.26, "between strains of ±0.5%": -2.27}}}, "tetragonal (P4₂/nmc)": {"mean_static_permittivity": {"r²SCAN+rVV10": 86.0, "r²SCAN": 36.7, "PBEsol": 59.1, "LDA": 33.6, "HSE06": 31.1}, "static_permittivity's_principal_values": {"r²SCAN+rVV10": [17.4, 67.6, 173.1], "r²SCAN": [17.6, 33.1, 59.4], "PBEsol": [18.6, 65.0, 93.5], "LDA": [20.4, 34.3, 46.3], "HSE06": [16.8, 34.0, 42.5]}, "mean_optical_permittivity": {"r²SCAN+rVV10": 4.68, "r²SCAN": 4.62, "PBEsol": 5.08, "LDA": 5.12, "HSE06": 4.36}, "gap_eV": {"r²SCAN+rVV10": 5.05, "r²SCAN": 5.05, "PBEsol": 4.43, "LDA": 4.23, "HSE06": 6.14}, "lattice_constants_A": {"r²SCAN+rVV10": [5.178, 5.034, 5.024], "r²SCAN": [5.21, 5.057, 5.042], "PBEsol": [5.17, 5.035, 5.023], "LDA": [5.092, 5.005, 4.982], "HSE06": [5.21, 5.057, 5.041]}, "share_of_Hf_and_Zr_with_eight_bonds_of_those_that_vacancies_allow": {"r²SCAN+rVV10": 0.77, "r²SCAN": 0.47, "PBEsol": 0.73, "LDA": 0.63, "HSE06": 0.47}, "no_value": {"r²SCAN+rVV10": "It's unstable against some strain, so nothing that rests on its stiffness is given."}, "what_explains_them_in_r²SCAN+rVV10": {"volume_per_cation_site_A3": 32.73, "density_g_per_cm3": 10.149, "by_element": {"Al": {"coordination": 4.0, "bond_A": 1.818, "bader_charge_e": 2.59, "mean_born_charge_e": 3.24, "shift_against_O_pm_per_MV_per_cm": 3.21}, "Hf": {"coordination": 6.5, "bond_A": 2.121, "bader_charge_e": 2.73, "mean_born_charge_e": 5.17, "shift_against_O_pm_per_MV_per_cm": 3.45}, "O": {"coordination": 3.1, "bond_A": 2.097, "bader_charge_e": -1.38, "mean_born_charge_e": -2.58}, "H": {"coordination": 2.6, "bond_A": 2.075, "bader_charge_e": -0.63, "mean_born_charge_e": -0.95, "shift_against_O_pm_per_MV_per_cm": -0.02}}, "largest_shear_stress_that_the_held_shape_leaves_GPa": 0.6, "anions'_mean_tetragonal_shift_along_a_b_c_A": [0.31, 0.0, 0.04], "vacancies'_and_guest_anions'_sites": [{"what": "H", "bonded_sites": ["Al", "Hf", "Hf", "Hf"], "nearest_dopant_A": 2.4}, {"what": "H", "bonded_sites": ["Al", "Hf", "Hf", "Hf"], "nearest_dopant_A": 2.4}], "effective_polar_frequency_per_cm": 141, "ions'_part_of_the_permittivity_33": {"linear": 97.9, "between fields of ±1 MV/cm": 80.0}}}, "monoclinic (P2₁/c)": {"mean_static_permittivity": {"r²SCAN+rVV10": 16.9, "r²SCAN": 17.3, "PBEsol": 17.9, "LDA": 17.1, "HSE06": 16.7}, "static_permittivity's_principal_values": {"r²SCAN+rVV10": [14.1, 17.4, 19.2], "r²SCAN": [14.5, 17.7, 19.6], "PBEsol": [14.9, 18.3, 20.4], "LDA": [14.1, 17.6, 19.6], "HSE06": [14.3, 17.1, 18.9]}, "mean_optical_permittivity": {"r²SCAN+rVV10": 4.52, "r²SCAN": 4.49, "PBEsol": 4.89, "LDA": 4.92, "HSE06": 4.22}, "Hill_bulk_and_shear_moduli_GPa": {"r²SCAN+rVV10": [203, 98]}, "gap_eV": {"r²SCAN+rVV10": 4.44, "r²SCAN": 4.47, "PBEsol": 3.82, "LDA": 3.72, "HSE06": 5.47}, "lattice_constants_A": {"r²SCAN+rVV10": [5.256, 5.097, 5.139], "r²SCAN": [5.281, 5.117, 5.141], "PBEsol": [5.257, 5.098, 5.14], "LDA": [5.203, 5.051, 5.104], "HSE06": [5.284, 5.127, 5.137]}, "what_explains_them_in_r²SCAN+rVV10": {"angles_deg": [90.0, 90.0, 99.6], "volume_per_cation_site_A3": 33.93, "density_g_per_cm3": 9.792, "by_element": {"Al": {"coordination": 5.3, "bond_A": 1.935, "bader_charge_e": 2.59, "mean_born_charge_e": 3.37, "shift_against_O_pm_per_MV_per_cm": 0.63}, "Hf": {"coordination": 6.7, "bond_A": 2.119, "bader_charge_e": 2.71, "mean_born_charge_e": 5.08, "shift_against_O_pm_per_MV_per_cm": 0.49}, "O": {"coordination": 3.4, "bond_A": 2.109, "bader_charge_e": -1.38, "mean_born_charge_e": -2.54}, "H": {"coordination": 2.3, "bond_A": 2.046, "bader_charge_e": -0.61, "mean_born_charge_e": -0.87, "shift_against_O_pm_per_MV_per_cm": -0.06}}, "largest_shear_stress_that_the_held_shape_leaves_GPa": 1.1, "vacancies'_and_guest_anions'_sites": [{"what": "H", "bonded_sites": ["Al", "Hf", "Hf"], "nearest_dopant_A": 2.1}, {"what": "H", "bonded_sites": ["Al", "Hf", "Hf"], "nearest_dopant_A": 2.0}], "effective_polar_frequency_per_cm": 356, "ions'_part_of_the_permittivity_33": {"linear": 13.0, "between fields of ±1 MV/cm": 13.0}}}}, "changes": {"from": "HfO2, stress-free", "the polar phase's mean static permittivity": {"r²SCAN+rVV10": 0.2, "r²SCAN": 0.1, "PBEsol": 0.2, "LDA": 0.3, "HSE06": 0.2, "methods_agree_on_the_sign": "too close to tell"}, "the polar phase's e33, in C/m²": {"r²SCAN+rVV10": -0.29, "r²SCAN": -0.29, "PBEsol": -0.31, "LDA": -0.33, "HSE06": -0.28, "methods_agree_on_the_sign": "yes"}, "the polar phase's d33 with its plane clamped, in pm/V": {"r²SCAN+rVV10": -0.97, "r²SCAN": -0.94, "PBEsol": -1.1, "LDA": -1.15, "HSE06": -0.93, "methods_agree_on_the_sign": "yes"}, "the tetragonal phase's mean static permittivity": {"r²SCAN+rVV10": 6.4, "r²SCAN": -85.4, "PBEsol": -26.3, "LDA": -22.6, "HSE06": -50.2, "methods_agree_on_the_sign": "no"}, "the monoclinic phase's mean static permittivity": {"r²SCAN+rVV10": -0.4, "r²SCAN": -0.3, "PBEsol": -0.3, "LDA": -0.4, "HSE06": -0.3, "methods_agree_on_the_sign": "yes"}}, "r²SCAN+rVV10_structure_of_the_polar_phase": {"cell_A": [[10.462, 0.0, 0.0], [0.0, 9.979, 0.0], [0.0, 0.0, 10.012]], "fractional_positions": {"Al": "0.9672 0.0058 0.9893; 0.7827 0.5044 0.7334", "Hf": "0.9828 0.9912 0.5006; 0.0152 0.7674 0.7605; 0.0171 0.7579 0.2479; 0.9764 0.4946 0.9950; 0.9864 0.4953 0.5012; 0.0121 0.2577 0.7459; 0.0161 0.2548 0.2469; 0.7649 0.9939 0.7529; 0.7737 0.9936 0.2436; 0.7327 0.7476 0.9869; 0.7355 0.7599 0.5001; 0.7688 0.4900 0.2537; 0.7334 0.2588 0.9982; 0.7358 0.2657 0.5091; 0.4878 0.9872 0.0004; 0.4860 0.9896 0.5025; 0.5163 0.7511 0.7480; 0.5208 0.7561 0.2511; 0.4773 0.4879 0.0042; 0.4853 0.4916 0.5043; 0.5111 0.2580 0.7507; 0.5200 0.2575 0.2537; 0.2653 0.9901 0.7561; 0.2713 0.9917 0.2528; 0.2363 0.7577 0.0022; 0.2334 0.7590 0.5027; 0.2624 0.4905 0.7519; 0.2650 0.4866 0.2523; 0.2263 0.2494 0.0010; 0.2347 0.2576 0.5009", "O": "0.8647 0.8630 0.8806; 0.8825 0.8576 0.6287; 0.8678 0.8535 0.3736; 0.9204 0.8849 0.1258; 0.9297 0.5970 0.8169; 0.8157 0.5908 0.5701; 0.9351 0.5900 0.3211; 0.8219 0.6002 0.0821; 0.8364 0.3810 0.8723; 0.8843 0.3637 0.6287; 0.8685 0.3549 0.3771; 0.8834 0.3550 0.1220; 0.9298 0.0972 0.8283; 0.8185 0.0948 0.5761; 0.9333 0.0929 0.3271; 0.8166 0.0927 0.0638; 0.6149 0.8881 0.8706; 0.6338 0.8969 0.6247; 0.6185 0.8971 0.3727; 0.6447 0.8868 0.1206; 0.6840 0.6410 0.8158; 0.5643 0.6649 0.5644; 0.6851 0.6586 0.3210; 0.5639 0.6580 0.0657; 0.6395 0.4020 0.6487; 0.6197 0.3962 0.3820; 0.6328 0.3982 0.1217; 0.6787 0.1636 0.8203; 0.5655 0.1660 0.5680; 0.6876 0.1623 0.3195; 0.5655 0.1572 0.0728; 0.3672 0.8502 0.8760; 0.3828 0.8540 0.6277; 0.3695 0.8537 0.3773; 0.3877 0.8528 0.1265; 0.4351 0.5812 0.8193; 0.3167 0.5903 0.5717; 0.4354 0.5860 0.3183; 0.3144 0.5846 0.0692; 0.3604 0.3523 0.8770; 0.3821 0.3558 0.6266; 0.3695 0.3536 0.3782; 0.3812 0.3482 0.1277; 0.4345 0.0860 0.8205; 0.3169 0.0881 0.5712; 0.4346 0.0883 0.3197; 0.3138 0.0797 0.0664; 0.1107 0.9027 0.8993; 0.1320 0.8982 0.6312; 0.1186 0.8985 0.3712; 0.1840 0.6640 0.8205; 0.0660 0.6653 0.5725; 0.1856 0.6591 0.3215; 0.0680 0.6621 0.0682; 0.1062 0.3920 0.8738; 0.1344 0.3963 0.6238; 0.1173 0.3936 0.3742; 0.1316 0.3904 0.1225; 0.1833 0.1626 0.8147; 0.0657 0.1616 0.5690; 0.1868 0.1614 0.3177; 0.0646 0.1411 0.0711", "H": "0.5909 0.3701 0.8912; 0.1588 0.8685 0.1428"}}, "notes_on_the_results": {"doubts": ["In every method the tetragonal cell has distorted with the cell's own period, and only 47 to 77% of the Hf and Zr that could have eight bonds keep them. That can halve its permittivity.", "In r²SCAN+rVV10 the tetragonal cell would deform if it were wholly free, so its permittivity is only that of a held cell. The other methods weren't tested for that.", "The methods disagree widely on the tetragonal phase's mean static permittivity: from 31.1 to 86.0."]}, "run_times": ["one phase's search with PET-MAD, and its r²SCAN+rVV10 relaxations in our DFT code, 6 runs (96 atoms): 1,072 to 3,658 s each on 8 vCPUs (AMD EPYC, Intel Xeon).", "r²SCAN+rVV10 relaxations and responses to fields and strains, for 3 phases, in our DFT code (96 atoms): 5,854 s on 16 vCPUs (AMD EPYC 9755).", "the phases relaxed again in r²SCAN, in our DFT code, with steps from PET-MAD (96 atoms): 798 s on 8 vCPUs (Intel Xeon).", "r²SCAN relaxations and responses to fields and strains, for 3 phases, in our DFT code (96 atoms): 1,884 s on 16 vCPUs (AMD EPYC).", "the phases relaxed again in PBEsol, in our DFT code, with steps from PET-MAD (96 atoms): 346 s on 8 vCPUs (Intel Xeon).", "PBEsol relaxations and responses to fields and strains, for 3 phases, in our DFT code (96 atoms): 2,465 s on 16 vCPUs (AMD EPYC 9755).", "the phases relaxed again in LDA, in our DFT code, with steps from PET-MAD (96 atoms): 545 s on 8 vCPUs (Intel Xeon).", "LDA relaxations and responses to fields and strains, for 3 phases, in our DFT code (96 atoms): 1,100 s on 16 vCPUs (AMD EPYC).", "HSE06 relaxations and responses to fields and strains, for 3 phases, in our DFT code (96 atoms): 501 s on one H100."]}